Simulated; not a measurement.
{"formula": "Co2CrO5", "space_group": "C2/c", "property": "orbital make-up of the electronic states", "method": {"name": "r²SCAN+U (U = 2.3 eV on Co and 1 eV on Cr), with Löwdin's projections of the states", "program": "our DFT code", "known_error": "In our tests on eleven compounds of Cr to Ni, VASP's U, which acts on other orbitals than our DFT code's, gave the d states 1 to 9 points more of the valence edge, in one made the lowest empty state another band's, and moved the d states' centre up by up to 0.4 eV and the anion's p down by up to 0.6 in the five where those were compared, while another choice of orbitals often changes a share by 10 to 60% of itself."}, "notes": ["Our DFT code projects the states on free atoms' orbitals, made orthogonal by Löwdin's method, and our own script averages over energy, so counts and shares are approximate.", "A shell's centre is the mean energy of the middle 80% of its filled states, over all its element's atoms, and its marks are the means around their 10% and 90% points. Its count includes its share of the bonds, so a formally empty shell has one too.", "What a shell has below the lowest energy that is counted, as in the 2s bands of N, O and F, is left out, so its count can be short.", "Energies are from the valence-band top, and states are counted down to −12 eV. A shell may have gaps between its marks, so its centre is a mean and needn't be a level. Weight in a distant band can pull a mark far out, and the centre too.", "The U lowers the filled states of the shell that it acts on and raises the empty ones, so these figures depend on its size.", "The shares of the highest filled and the lowest empty state are means over any states that are degenerate with them. Those within 0.3 eV can differ, since a flatter band nearby can outweigh that state.", "The rest of the states lies in shells that aren't named, such as most elements' outer s, or in no orbital, as between the atoms. Most metals' empty p shells aren't projected on, so their neighbours' counts and shares take in part of that weight.", "The remaining notes are on the crystal's structure and ground state.", "r²SCAN+U can choose the wrong magnetic order, or give one to a crystal that really has none."], "caution": "The crystal's structure or ground state is in some doubt; see the notes after the results.", "structure": {"cell": {"a": 9.284, "b": 4.89, "c": 6.881, "beta": 111.79}, "sites": [["Co", "8f", 0.12, 0.4926, 0.2079], ["Cr", "4a", 0, 0, 0], ["O", "4e", 0, 0.7996, 0.25], ["O", "8f", 0.0852, 0.3453, 0.4439], ["O", "8f", 0.1882, 0.1522, 0.153]], "relaxed_in": "r²SCAN+U (U = 2.3 eV on Co and 1 eV on Cr)", "starting_structure": "a calculated one from the Open Quantum Materials Database"}, "values": {"filled_shells": {"Co 3d": {"electrons_per_atom": 7.1, "centre_eV": -2.7, "lower_mark_eV": -5.8, "upper_mark_eV": -0.9}, "Cr 3d": {"electrons_per_atom": 4.0, "centre_eV": -3.09, "lower_mark_eV": -6.3, "upper_mark_eV": -0.7}, "O 2p": {"electrons_per_atom": 4.9, "centre_eV": -3.93, "lower_mark_eV": -6.5, "upper_mark_eV": -1.1}}, "shares_within_0.3_eV_of_the_valence_band_top_percent": {"O 2p": 61, "Co 3d": 35, "Cr 3d": 3, "the rest": 2}, "shares_within_0.3_eV_of_the_conduction_band_bottom_percent": {"O 2p": 46, "Cr 3d": 40, "Co 3d": 11, "the rest": 3}, "shares_of_the_highest_filled_state_percent": {"O 2p": 67, "Co 3d": 33, "the rest": 1}, "shares_of_the_lowest_empty_state_percent": {"Cr 3d": 43, "O 2p": 42, "Co 3d": 11, "the rest": 4}}, "ground_state": {"method": "r²SCAN+U", "program": "our DFT code", "energy_above_hull_meV_per_atom": 96, "magnetic_order": "antiferromagnetic"}, "notes_on_the_results": {"notes": ["The remaining notes are on the crystal's structure and ground state.", "The electrons with a U may settle in several states, and this is the lowest that a search found in this cell.", "In our tests on oxides of tetravalent or pentavalent Cr, so narrow a gap in r²SCAN with a U was typically a quarter of HSE06's. So it may be several times too narrow, though the only one that we could set against measurement was too wide."]}, "run_times": {"this_property": ["Our DFT code, r²SCAN+U single point with density of states (32 atoms, 120 k-points, 693-point k-mesh for the density of states, spin-polarised): 7.3 min on 16 vCPUs (AMD EPYC)."]}}